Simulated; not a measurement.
{"formula": "BaLaBiNiO6", "space_group": "P1", "property": "lattice thermal conductivity", "of": {"temperature_K": 600}, "method": {"name": "the phonons' Boltzmann equation with three-phonon, four-phonon and isotope scattering but none by spins, and wave-like tunnelling between branches, on forces from r²SCAN+U", "program": "The DFT code, phono3py 4.13 and FourPhonon 1.3, with our own scripts for the force constants", "known_error": "In our tests near 300 K, some in PBEsol, crystals that were too anharmonic for this method or had imaginary modes came out at 0.3 to 4 times the measured value."}, "notes": ["The crystal is taken as perfectly ordered, and any mixing of its elements on one kind of site, as in a solid solution, would usually lower the conductivity, and greatly if their masses differ widely.", "The forces are those of the antiferromagnetic state that was calculated, at 0 K. Heat that the spins carry is left out, and so is their scattering of phonons. That scattering would lower the lattice's part, above all where the spins are disordered. In our test at 300 K, MnF₂, MnO and MnTe, and NiO and Fe₂O₃ with a U, came out at 0.7 to 1.4 times their measured conductivities, but Cr₂O₃ at 3.4 times.", "An element's sites are numbered in the order in which the structure lists them.", "Wavevectors q are in the reciprocal axes of the conventional cell.", "The vibrations are calculated without spin–orbit coupling, which can shift them with such heavy atoms.", "The remaining notes are on the crystal's structure and ground state.", "In our tests on oxides of divalent Mn or Ni, the gap in r²SCAN with a U was mostly too narrow, by up to 1.8 eV.", "r²SCAN+U can choose the wrong magnetic order, or give one to a crystal that really has none."], "caution": "Some of these results are doubtful; see the notes after them.", "values": {"conductivity_W_per_m_K": null}, "structure": {"cell": {"a": 5.783, "b": 5.785, "c": 5.802, "alpha": 119.53, "beta": 119.63, "gamma": 90.36}, "sites": [["Ba", "1a", 0, 0, 0], ["La", "1a", 0.4877, 0.5181, 0.0034], ["Bi", "1a", 0.7516, 0.2515, 0.5027], ["Ni", "1a", 0.2499, 0.7521, 0.5026], ["O", "1a", 0.0493, 0.4485, 0.4939], ["O", "1a", 0.0517, 0.5197, 0.0062], ["O", "1a", 0.4772, 0.9534, 0.9995], ["O", "1a", 0.4914, 0.0972, 0.5899], ["O", "1a", 0.5337, 0.5333, 0.4648], ["O", "1a", 0.9302, 0.9258, 0.462]], "relaxed_in": "r²SCAN+U (U = 2.4 eV on Ni)", "starting_structure": "a calculated one from the Alexandria database"}, "ground_state": {"method": "r²SCAN+U", "program": "dft", "energy_above_hull_meV_per_atom": 33, "magnetic_order": "antiferromagnetic"}, "notes_on_the_results": {"notes": ["The conductivity isn't settled, since at 600 K the calculated widths of its phonons are on average 8.5% of their frequencies, and we trust this perturbation theory only up to 8%. The fitted force constants give no imaginary phonon.", "The solution itself came to 1.71 W/(m K), as a mean over directions. That and the figures below may be far off, and count as no values. In our tests, crystals that were too anharmonic mostly came out at 0.4 to 0.9 times their measured conductivities, but CuI at 4 times. The force constants were fitted to the forces in 142 randomly displaced supercells, with Born charges found by perturbation theory with PBEsol+U, on the crystal as relaxed in that, with a U of 6.2 eV on Ni.", "By direction, the solution came to 1.59 W/(m K) along a, 1.54 along b and 1.72 along c, and its principal values are 1.46, 1.60 and 2.08. The lowest lies 32° from b.", "The heat capacity is 2.85 MJ/(m³ K). In displacements as large as classical thermal motion's, the cubic forces are 24% of the harmonic ones. The strongest bonds set that figure, which says little of a loosely held atom. Over all the modes, most of which carry little heat, the phonons' widths are on average 8.5% of their frequencies. Four-phonon collisions make 12% of the scattering of those that carry the heat.", "Half of the heat is carried by phonons below 46 cm⁻¹, and nine tenths below 156, in a spectrum that reaches 612. Half is carried by free paths of over 17 nm, in modes that hold 0.35% of the heat capacity. Half is carried by phonons that are faster than 2.6 km/s, and half by those that live longer than 5.5 ps. These medians follow whichever modes still carry the heat, so more scattering can raise them.", "By frequency, in steps of 50 cm⁻¹ from zero, the shares of the heat are 54, 29, 6, 3, 2 and 1%, with 5% above 300. By branch, counted from the lowest at each wavevector, the first 6 carry 18, 30, 34, 1, 2 and 1%, and the other 24 together 14%.", "These are the 8 modes with the largest shares of the heat on this mesh of 1,089 wavevectors, each with its number of equivalent wavevectors, its frequency, speed and lifetime, and their joint share: branch 3 at q = (0, 1/11, 0), ×2, 34 cm⁻¹, 5.3 km/s, 20 ps, 4.1%; branch 3 at q = (1/11, 0, −1/9), ×2, 40 cm⁻¹, 5.2 km/s, 17 ps, 4.0%; branch 3 at q = (0, 1/11, −1/9), ×2, 38 cm⁻¹, 5.0 km/s, 13 ps, 2.8%; branch 3 at q = (1/11, 0, 0), ×2, 33 cm⁻¹, 5.0 km/s, 14 ps, 2.6%; branch 2 at q = (1/11, −1/11, 0), ×2, 22 cm⁻¹, 2.9 km/s, 37 ps, 2.3%; branch 3 at q = (1/11, 1/11, −1/9), ×2, 38 cm⁻¹, 4.9 km/s, 11 ps, 2.0%; branch 2 at q = (1/11, 0, −1/9), ×2, 21 cm⁻¹, 2.8 km/s, 27 ps, 1.8%; branch 2 at q = (1/11, 1/11, −1/9), ×2, 21 cm⁻¹, 2.8 km/s, 24 ps, 1.5%. The modes nearest Γ also stand for the longer waves that the mesh misses, so their shares, and those of the lowest frequencies, depend on the mesh.", "It would be 10% higher without four-phonon scattering, the same with one isotope of each element, and the same by relaxation times, which treat every collision as resisting the flow. Tunnelling between modes gives 27% of it, or 0.46 W/(m K), which is left out of the shares of the heat above. Our own correction for the longest sound waves, which phono3py's mesh samples poorly, gives 12% of the conductivity. In grains of 100 nm, whose walls scatter every phonon, it is 1.43 W/(m K), or 84% as much. That includes 0.47 W/(m K) of tunnelling, which was calculated again with the walls' scattering added to the modes' widths. Of the heat in those grains, tunnelling aside, half is carried below 54 cm⁻¹ and nine tenths below 208, and the lowest three branches carry 77%. With tunnelling, the conductivity within such a grain is 1.33 W/(m K) along a, 1.29 along b and 1.42 along c. Tunnelling isn't calculated again for the mean values without four-phonon scattering and with one isotope of each element, but is held at 0.46 W/(m K).", "By the fitted force constants, the lowest optical mode at Γ is 114 cm⁻¹, with 49% of its kinetic energy on La, 28% on O (13% on O1) and 20% on Ba; and the lowest mode of the waves that double the cell, at q = (1/2, 1/2, 1/2), is 35 cm⁻¹, with 58% of its kinetic energy on La, 29% on O and 10% on Ba. Under 40 cm⁻¹ the fit can be off by tens of cm⁻¹, and can hide a weak instability. A mode can be low because its atoms are heavy, so these shares needn't show which atom is held most loosely.", "At 600 K its phonons are strongly damped. Heat then also shifts their frequencies, which is left out, and can change the value by a third or more.", "A separate calculation of its harmonic spectrum, by frozen waves, found no imaginary mode at its own wavevectors.", "The remaining notes are on the crystal's structure and ground state.", "The crystal's relaxation began in space group Cm with 10 atoms in the primitive cell, and didn't keep that symmetry."]}, "run_times": {"this_property": ["Drawing of randomly displaced supercells: 4 s on 4 vCPUs (Intel Xeon).", "r²SCAN+U single point, 146 runs (spin-polarised): from 19 s (60 atoms, 2×2×2 k-mesh) to 2.0 min (100 atoms, 12 k-points) on 16 vCPUs, summing to 2.0 h.", "PBEsol+U single point (20 atoms, 36 k-points, spin-polarised): 30 s on 4 vCPUs (AMD EPYC).", "PBEsol+U single point (20 atoms, 150 k-points, spin-polarised): 28 s on 16 vCPUs (AMD EPYC).", "PBEsol+U relaxation (20 atoms, 36 k-points, spin-polarised, 5 steps): 17 s on 16 vCPUs (AMD EPYC).", "PBEsol+U single point with band energies, 2 runs (20 atoms, 150 k-points, spin-polarised): 36 s (bands at 29 k-points) and 64 s (bands at 131 k-points) on 16 vCPUs (AMD EPYC).", "PBEsol+U DFPT permittivity and Born charges with their ground state (20 atoms, 90 k-points, further k-points of its own for the field's response, spin-polarised): 2.3 min on 16 vCPUs (AMD EPYC).", "phono3py and FourPhonon, phonon Boltzmann transport with three-phonon scattering and randomly sampled four-phonon processes, after a fit of force constants to given forces (10 atoms, 1,089 three-phonon q-points): 23 min on 16 vCPUs (AMD EPYC).", "Together these used 39 vCPU-hours."]}}